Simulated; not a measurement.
{"material": "amorphous SiO₂/largely crystalline HfO₂ with an oxide layer of 75% Pm and 25% Lu", "family": "dipole layers between amorphous silica and largely crystalline hafnia", "design": {"dopant": "Pm", "codopant": "Lu", "share": 25}, "added_cations_1e14_per_cm2": {"Lu": 1.81, "Pm": 5.44}, "method": "Learned potentials made this structure. NEP89 quenched the two films, and PET-MAD relaxed them, and then, with every mass set to 25 u, melted the middle of the stack at 5000 K, held it at 3200 K for 4.5 ps, cooled it to 1400 K in 9 ps and then to 100 K, and relaxed it. r²SCAN in our DFT code at 500 eV (PAW, Γ point, dipole correction) then relaxed it for up to 12 steps, towards 0.12 eV/Å. Atoms tagged 0 stayed where the potentials put them, and those tagged 2 moved as one body. The undoped stacks' and crystalline oxides' values were calculated beforehand in our DFT code, with the same PAW files. A threshold shift is the vacuum step of a blank, which is the same stack with a layer of HfO₂, less this stack's. The learned potential is poor for open 4f shells, so it melted La in place of Pm, and only the DFT relaxation tells the two apart. There Pm is trivalent, with its 4f electrons held in the core, so their levels are left out of the gap.", "check_against_measurements": "This method missed its check: for six elements, differences between mean shifts were 0.32 V off, where 0.25 was allowed and predicting no change gives 0.44. That supports a large change's direction, and not its size. The other quantities are unchecked. No measured shift was compared for Lu. No measured shift was compared for Pm.", "limits": "There is no silicon channel, gate metal or fixed charge, and the layer was put at the interface by hand. The potentials have no explicit long-range electrostatics. PET-MAD's energies favour large dipoles more than r²SCAN's do, so it probably exaggerates differences between layers. The slab's free faces can set its gap. The melt's height is fixed by an assumed volume for each oxide, which the added thickness mostly repeats.", "note": "This is one small glass. Its step scatters from glass to glass by 0.6 to 1.2 V, depending on the layer, so only the mean of many is a prediction. A state's shares are as our DFT code divides it among the atoms, and another division would give other shares.", "caution": "Some of these results are doubtful; see the notes after them.", "zero_of_the_shifts": "The blank only adds HfO₂ to HfO₂, which should shift nothing, yet its vacuum step lies 0.26 ± 0.05 V from that of the stack with no layer, for an unknown cause. So the zero of these shifts is unsure by about that much, and those from the blank were mostly more negative than the measured ones.", "threshold_shift_of_all_cells_V": {"mean": -0.465, "standard_error": 0.071, "cells": 128, "mean_from_the_stack_with_no_layer": -0.201}, "r2SCAN": {"vacuum_step_hafnia_less_silica_eV": -1.808, "slab_gap_eV": 3.955, "highest_filled_state_shares": {"Si": 0.0, "O": 0.9, "Hf": 0.01, "Pm": 0.02, "Lu": 0.06}, "lowest_empty_state_shares": {"Si": 0.0, "O": 0.4, "Hf": 0.6, "Pm": 0.0, "Lu": 0.0}, "threshold_shift_V": 0.542, "largest_force_left_eV_per_angstrom": 0.067, "dopants": {"Lu": {"effective_coordination_number": 4.62, "oxygen_bond_angstrom": 2.194, "share_of_its_oxygens_on_Si": 0.67, "share_of_its_oxygens_on_Hf": 0.42}, "Pm": {"effective_coordination_number": 5.74, "oxygen_bond_angstrom": 2.376, "share_of_its_oxygens_on_Si": 0.6, "share_of_its_oxygens_on_Hf": 0.5}}, "Si_O_Si_bridges": 39, "oxygens_on_one_Si": 18, "O_O_bonds": 0}, "structure_from_the_learned_potentials": {"cell_angstrom": [10.5, 10.5, 29.0], "elements": "Si O Si O O O O O O Si O O Si O O O Si O O O Si O O O Si O O O O O Si O Si Si Si Si Si Si O O O O O Si Si O O O Si O O Si O Si Si O O Si O Si O O O O Si O O O O O Si O O O O Hf O O O O Hf O O Hf O Hf Hf O O O O O Hf O Hf O Hf O Hf Hf Hf O Hf O Hf O Hf O Hf O O Hf O O Hf O Hf O O O O O O Hf Hf Hf Hf O O O O Hf O O O O O O O O O Hf O O Pm O Lu O O O Pm O Pm O Pm O Pm O O Lu O Pm O O", "tags": "11010110011110111000000011111010111100011100100100101001100110111001000112222112122212121111211211121212221122211211221112111221122222221111221211111111111111111111", "positions_angstrom": [[8.423, 2.642, 14.641], [7.818, 2.513, 13.143], [9.562, 9.841, 6.435], [1.157, 6.393, 10.406], [8.583, 8.67, 5.827], [9.409, 1.322, 14.758], [3.04, 2.617, 11.831], [3.155, 3.699, 7.99], [9.185, 4.072, 5.73], [2.743, 6.665, 10.773], [6.057, 1.297, 18.03], [0.158, 8.164, 11.835], [7.636, 7.612, 9.656], [2.905, 9.26, 7.722], [0.891, 4.006, 12.275], [2.594, 0.142, 10.09], [2.407, 9.318, 9.259], [1.441, 1.63, 7.425], [7.373, 2.01, 5.909], [2.531, 6.176, 7.44], [7.741, 3.559, 6.361], [5.068, 5.57, 7.719], [2.299, 7.861, 5.499], [6.284, 1.317, 8.181], [1.55, 9.68, 15.405], [1.329, 2.952, 9.763], [9.228, 7.14, 9.733], [0.795, 1.479, 12.129], [6.535, 0.437, 11.94], [8.574, 0.166, 7.452], [7.31, 9.543, 12.063], [7.752, 3.458, 8.017], [6.765, 7.092, 13.532], [6.702, 2.708, 9.054], [4.094, 1.974, 12.914], [6.892, 1.999, 11.922], [7.122, 0.737, 6.924], [2.515, 6.272, 5.822], [0.587, 4.054, 7.445], [3.123, 8.151, 10.208], [5.461, 2.707, 12.303], [3.566, 5.572, 9.849], [2.121, 0.061, 5.521], [1.067, 1.28, 5.856], [9.209, 10.182, 14.49], [4.037, 5.784, 5.345], [10.129, 0.573, 5.522], [0.815, 8.876, 9.421], [3.575, 5.255, 8.274], [0.416, 9.106, 6.946], [5.566, 3.657, 9.637], [7.108, 8.424, 6.526], [9.461, 3.916, 14.566], [5.492, 5.781, 6.159], [1.964, 9.177, 6.396], [7.659, 8.965, 10.61], [6.2, 8.551, 12.816], [1.657, 3.068, 8.162], [7.347, 8.009, 8.085], [1.463, 2.771, 11.37], [6.66, 6.526, 10.302], [6.373, 9.893, 6.366], [6.102, 7.552, 14.986], [2.082, 0.672, 15.623], [0.132, 7.702, 10.282], [0.985, 2.749, 5.147], [1.237, 5.369, 5.274], [7.517, 2.328, 10.47], [6.233, 7.219, 5.893], [6.572, 4.59, 5.833], [0.334, 4.105, 5.845], [8.567, 9.91, 13.023], [0.293, 9.748, 14.345], [2.414, 8.144, 22.032], [0.651, 3.21, 23.847], [4.163, 7.03, 22.319], [5.908, 5.623, 21.833], [0.83, 4.377, 19.51], [3.791, 9.874, 18.945], [7.667, 0.403, 23.784], [5.756, 0.269, 19.668], [4.159, 3.214, 23.845], [0.657, 0.401, 23.79], [4.156, 1.779, 22.321], [0.561, 6.178, 15.129], [0.663, 7.027, 22.325], [9.268, 5.421, 19.694], [7.654, 3.213, 23.843], [7.626, 4.025, 19.866], [7.981, 5.916, 16.05], [1.167, 8.777, 16.69], [7.707, 6.605, 20.068], [9.405, 4.363, 23.42], [0.593, 1.657, 20.183], [5.904, 5.215, 19.563], [2.401, 0.367, 21.835], [9.547, 0.259, 19.702], [4.125, 8.241, 16.432], [7.555, 2.697, 18.229], [2.404, 4.362, 23.42], [2.453, 0.627, 19.738], [5.906, 2.894, 22.025], [9.745, 5.157, 16.283], [4.155, 5.654, 23.786], [0.652, 1.776, 22.318], [4.169, 8.462, 23.847], [0.545, 8.09, 18.551], [4.146, 6.947, 20.183], [5.908, 4.364, 23.414], [7.662, 8.463, 23.845], [5.913, 8.147, 22.024], [4.424, 8.0, 18.415], [9.447, 1.508, 18.125], [9.406, 5.623, 21.84], [2.497, 5.545, 19.768], [2.392, 6.924, 18.185], [9.416, 9.615, 23.416], [9.416, 8.145, 22.032], [6.024, 3.936, 17.889], [2.289, 1.839, 18.156], [5.749, 6.5, 17.98], [0.667, 8.46, 23.853], [3.608, 5.131, 15.925], [4.719, 9.148, 14.624], [0.523, 2.827, 18.281], [7.658, 1.779, 22.314], [5.915, 9.612, 23.415], [4.04, 4.407, 19.648], [6.167, 8.996, 18.867], [5.91, 0.37, 21.833], [7.654, 5.655, 23.792], [7.662, 7.03, 22.32], [4.159, 0.403, 23.789], [2.404, 2.891, 22.035], [9.411, 0.37, 21.829], [2.399, 5.618, 21.837], [9.223, 4.063, 17.995], [7.66, 1.202, 20.058], [4.212, 1.513, 20.267], [5.276, 0.131, 15.583], [0.657, 5.652, 23.797], [2.414, 9.612, 23.421], [9.226, 9.08, 18.713], [9.405, 2.897, 22.027], [1.838, 9.945, 12.125], [3.774, 2.628, 14.377], [2.492, 6.812, 15.937], [9.797, 6.557, 17.925], [3.343, 6.372, 12.196], [0.575, 6.856, 20.207], [1.231, 2.698, 14.419], [0.832, 3.633, 16.494], [5.779, 5.037, 15.746], [8.329, 7.015, 13.281], [4.179, 1.797, 16.616], [0.973, 9.707, 19.648], [10.309, 6.026, 12.902], [3.964, 0.344, 13.052], [7.453, 2.82, 15.917], [5.353, 5.134, 11.172], [8.475, 9.466, 15.681], [7.675, 7.991, 17.211], [2.624, 8.79, 14.471], [6.052, 5.686, 13.175]]}, "structure_after_r2SCAN": {"cell_angstrom": [10.5, 10.5, 29.0], "elements": "Si O Si O O O O O O Si O O Si O O O Si O O O Si O O O Si O O O O O Si O Si Si Si Si Si Si O O O O O Si Si O O O Si O O Si O Si Si O O Si O Si O O O O Si O O O O O Si O O O O Hf O O O O Hf O O Hf O Hf Hf O O O O O Hf O Hf O Hf O Hf Hf Hf O Hf O Hf O Hf O Hf O O Hf O O Hf O Hf O O O O O O Hf Hf Hf Hf O O O O Hf O O O O O O O O O Hf O O Pm O Lu O O O Pm O Pm O Pm O Pm O O Lu O Pm O O", "tags": "11010110011110111000000011111010111100011100100100101001100110111001000112222112122212121111211211121212221122211211221112111221122222221111221211111111111111111111", "positions_angstrom": [[8.521, 2.673, 14.452], [7.917, 2.501, 12.978], [9.562, 9.841, 6.435], [1.186, 6.381, 10.398], [8.583, 8.67, 5.827], [9.496, 1.352, 14.634], [3.169, 2.715, 11.573], [3.155, 3.699, 7.99], [9.185, 4.072, 5.73], [2.767, 6.683, 10.783], [6.092, 1.362, 17.727], [0.258, 8.165, 11.811], [7.668, 7.595, 9.634], [2.905, 9.26, 7.722], [1.0, 4.005, 12.255], [2.587, 0.186, 10.041], [2.414, 9.344, 9.251], [1.441, 1.63, 7.425], [7.373, 2.01, 5.909], [2.531, 6.176, 7.44], [7.741, 3.559, 6.361], [5.068, 5.57, 7.719], [2.299, 7.861, 5.499], [6.284, 1.317, 8.181], [1.666, 9.719, 15.178], [1.266, 2.975, 9.734], [9.262, 7.124, 9.734], [0.972, 1.494, 12.125], [6.541, 0.43, 11.856], [8.574, 0.166, 7.452], [7.364, 9.562, 11.963], [7.752, 3.458, 8.017], [6.902, 7.103, 13.441], [6.695, 2.707, 9.025], [4.091, 2.007, 12.728], [6.919, 1.985, 11.832], [7.122, 0.737, 6.924], [2.515, 6.272, 5.822], [0.587, 4.054, 7.445], [3.108, 8.195, 10.259], [5.525, 2.722, 12.272], [3.596, 5.617, 9.839], [2.121, 0.061, 5.521], [1.067, 1.28, 5.856], [9.303, 10.206, 14.355], [4.037, 5.784, 5.345], [10.129, 0.573, 5.522], [0.831, 8.872, 9.383], [3.575, 5.255, 8.274], [0.416, 9.106, 6.946], [5.566, 3.658, 9.614], [7.108, 8.424, 6.526], [9.574, 3.925, 14.361], [5.492, 5.781, 6.159], [1.964, 9.177, 6.396], [7.713, 8.983, 10.521], [6.28, 8.542, 12.711], [1.657, 3.068, 8.162], [7.347, 8.009, 8.085], [1.553, 2.797, 11.309], [6.684, 6.52, 10.291], [6.373, 9.893, 6.366], [6.295, 7.607, 14.902], [2.163, 0.718, 15.438], [0.167, 7.708, 10.259], [0.985, 2.749, 5.147], [1.237, 5.369, 5.274], [7.548, 2.317, 10.394], [6.233, 7.219, 5.893], [6.572, 4.59, 5.833], [0.334, 4.105, 5.845], [8.621, 9.954, 12.905], [0.387, 9.809, 14.148], [2.535, 8.135, 21.71], [0.772, 3.202, 23.525], [4.284, 7.021, 21.997], [6.03, 5.615, 21.511], [0.935, 4.384, 19.239], [3.909, 9.858, 18.666], [7.788, 0.395, 23.462], [5.86, 0.276, 19.322], [4.28, 3.206, 23.524], [0.778, 0.392, 23.468], [4.278, 1.77, 21.999], [0.665, 6.212, 14.856], [0.784, 7.018, 22.004], [9.381, 5.42, 19.396], [7.776, 3.204, 23.521], [7.727, 4.036, 19.577], [8.123, 5.948, 15.818], [1.301, 8.789, 16.438], [7.828, 6.624, 19.756], [9.526, 4.354, 23.098], [0.713, 1.664, 19.869], [6.005, 5.228, 19.267], [2.522, 0.358, 21.513], [9.659, 0.262, 19.372], [4.193, 8.254, 16.14], [7.64, 2.704, 17.935], [2.526, 4.353, 23.098], [2.58, 0.637, 19.417], [6.028, 2.886, 21.703], [9.879, 5.194, 16.04], [4.276, 5.645, 23.465], [0.774, 1.768, 21.996], [4.29, 8.453, 23.525], [0.669, 8.102, 18.264], [4.276, 6.945, 19.861], [6.029, 4.355, 23.092], [7.784, 8.454, 23.523], [6.034, 8.138, 21.702], [4.546, 8.007, 18.093], [9.565, 1.517, 17.812], [9.527, 5.614, 21.518], [2.61, 5.545, 19.445], [2.501, 6.912, 17.878], [9.537, 9.606, 23.094], [9.538, 8.136, 21.71], [6.114, 3.961, 17.613], [2.44, 1.89, 17.869], [5.899, 6.521, 17.669], [0.789, 8.451, 23.531], [3.768, 5.137, 15.758], [4.827, 9.192, 14.407], [0.639, 2.841, 18.004], [7.779, 1.77, 21.992], [6.037, 9.603, 23.094], [4.153, 4.41, 19.363], [6.288, 9.022, 18.474], [6.031, 0.361, 21.511], [7.775, 5.647, 23.47], [7.784, 7.021, 21.998], [4.281, 0.395, 23.467], [2.525, 2.882, 21.713], [9.532, 0.361, 21.507], [2.52, 5.61, 21.515], [9.338, 4.061, 17.724], [7.765, 1.205, 19.727], [4.329, 1.512, 19.96], [5.29, 0.224, 15.318], [0.778, 5.643, 23.475], [2.535, 9.604, 23.099], [9.336, 9.066, 18.437], [9.526, 2.888, 21.705], [1.892, 9.947, 12.048], [3.669, 2.645, 14.173], [2.621, 6.778, 15.625], [9.9, 6.577, 17.66], [3.359, 6.368, 12.206], [0.715, 6.864, 19.909], [1.239, 2.651, 14.263], [0.984, 3.703, 16.26], [5.947, 5.145, 15.608], [8.434, 6.989, 13.076], [4.217, 1.905, 16.323], [1.084, 9.73, 19.331], [10.412, 6.018, 12.744], [3.956, 0.385, 12.827], [7.516, 2.898, 15.688], [5.369, 5.113, 11.17], [8.601, 9.464, 15.543], [7.83, 7.951, 17.008], [2.718, 8.866, 14.197], [6.128, 5.704, 13.159]]}, "notes_on_the_results": {"known_limit": "Where our DFT code holds a lanthanide's 4f shell in the core, it uses pslibrary's PAW files with an added f projector. That projector was set by agreement with VASP, so a repeat in VASP isn't wholly independent. "}, "run_times": ["melt and quench of 2 cells with the learned potential PET-MAD, 64 runs (164 atoms): 3,929 to 6,379 s each on 4 vCPUs (AMD EPYC).", "r²SCAN relaxation in our DFT code, 128 runs (164 atoms): 197 to 1,053 s each on 16 vCPUs (AMD EPYC, Intel Xeon).", "HSE06 single point in our DFT code, 4 runs (164 atoms): 778 to 956 s each on 16 vCPUs (AMD EPYC, Intel Xeon)."]}